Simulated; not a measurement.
{"formula": "Mn8Fe3N8", "space_group": "C2/m", "property": "magnetic ground state among collinear orders", "method": {"name": "r²SCAN", "program": "dft", "known_error": "On metals of V to Ni other than oxides and halides in our tests, it told rightly whether a magnet has a net moment or is an antiferromagnet in 82 of 96, made strong magnets' net moments 14% too large on average, and gave moments to 13 of 22 that have no magnetic order. Its competing phases and elements may have used any of our builds. Put on one zero, their energies agreed within 0.13 meV per atom in nine of ten, but about one magnetic run in fifty ended in another state."}, "notes": ["The moments are spins alone, and a site's is that within a sphere whose radius is about 0.4 of its atom's shortest bond.", "A label such as Mn1 counts that element's sites, in the structure's order.", "Plain r²SCAN's moments in the antiferromagnetic metals that we tested were about right where the measured ones are large, but 1 to 2 μB too high where those are about 2 μB or less. Plain r²SCAN also gives moments, small or large, to many metals that have no magnetic order.", "r²SCAN's large moments on Mn made several metals' volumes over 5% too large in our tests.", "r²SCAN puts the magnetic metals Cr, Fe and Co too low in energy beside many of their compounds, so this crystal's energy above the hull may be too high."], "caution": "Some of these results are doubtful; see the notes after them.", "values": {"magnetic_order": "antiferromagnetic", "kind_of_order_is_decided_in_this_method": true, "net_moment_μB_per_formula_unit": 0.0, "site_moments_μB": {"Mn1": [3.14, -3.14], "Mn2": [3.18, -3.18], "Mn3": [2.81, -2.81], "Mn4": [3.26, -3.26], "Fe1": [2.83, -2.83], "Fe2": [2.74, -2.74], "N1": [0.05, -0.05], "N3": [0.05, -0.05], "N4": [0.04, -0.04]}, "list_of_orders": [{"order": "the ground state's order (spins opposed in none of the Fe2–Fe2 pairs at 2.67 Å, none of the Fe2–Mn3 pairs at 2.78 Å, all of the Fe2–Mn1 pairs at 2.79 Å, all of the Mn2–Mn2 pairs at 2.84 Å, none of the Fe1–Mn4 pairs at 2.85 Å, all of the Mn2–Mn4 pairs at 2.86 Å, none of the Mn1–Mn1 pairs at 4.00 Å, all of the Mn3–Mn4 pairs at 4.23 Å and all of the Fe2–Mn3 pairs at 4.37 Å)", "energy_meV_per_magnetic_atom": -74}, {"order": "spins opposed in none of the Fe2–Fe2 pairs at 2.67 Å, none of the Fe2–Mn3 pairs at 2.78 Å, all of the Fe2–Mn1 pairs at 2.79 Å, none of the Mn2–Mn2 pairs at 2.84 Å, none of the Fe1–Mn4 pairs at 2.85 Å, all of the Mn2–Mn4 pairs at 2.86 Å, none of the Mn1–Mn1 pairs at 4.00 Å, none of the Mn3–Mn4 pairs at 4.23 Å and none of the Fe2–Mn3 pairs at 4.37 Å", "energy_meV_per_magnetic_atom": -45}, {"order": "spins opposed in none of the Fe2–Fe2 pairs at 2.67 Å, none of the Fe2–Mn3 pairs at 2.78 Å, all of the Fe2–Mn1 pairs at 2.79 Å, none of the Mn2–Mn2 pairs at 2.84 Å, all of the Fe1–Mn4 pairs at 2.85 Å, all of the Mn2–Mn4 pairs at 2.86 Å, none of the Mn1–Mn1 pairs at 4.00 Å, none of the Mn3–Mn4 pairs at 4.23 Å and none of the Fe2–Mn3 pairs at 4.37 Å", "energy_meV_per_magnetic_atom": -39}, {"order": "parallel spins", "energy_meV_per_magnetic_atom": 0}, {"order": "Fe opposed to Mn (spins opposed in none of the Fe2–Fe2 pairs at 2.67 Å, all of the Fe2–Mn3 pairs at 2.78 Å, all of the Fe2–Mn1 pairs at 2.79 Å, none of the Mn2–Mn2 pairs at 2.84 Å, all of the Fe1–Mn4 pairs at 2.85 Å, none of the Mn2–Mn4 pairs at 2.86 Å, none of the Mn1–Mn1 pairs at 4.00 Å, none of the Mn3–Mn4 pairs at 4.23 Å and all of the Fe2–Mn3 pairs at 4.37 Å)", "energy_meV_per_magnetic_atom": 18.7}, {"order": "spins opposed in half of the Fe2–Fe2 pairs at 2.67 Å, all of the Fe2–Mn3 pairs at 2.78 Å, none of the Fe2–Mn1 pairs at 2.79 Å, half of the Mn2–Mn2 pairs at 2.84 Å, half of the Fe1–Mn4 pairs at 2.85 Å, half of the Mn2–Mn4 pairs at 2.86 Å, all of the Mn1–Mn1 pairs at 4.00 Å, all of the Mn3–Mn4 pairs at 4.23 Å and all of the Fe2–Mn3 pairs at 4.37 Å", "energy_meV_per_magnetic_atom": 88}]}, "structure": {"cell": {"a": 14.856, "b": 4.047, "c": 6.673, "beta": 107.91}, "sites": [["Mn", "4i", 0.0892, 0, 0.4509], ["Mn", "4i", 0.1805, 0, 0.9253], ["Mn", "4i", 0.3609, 0, 0.807], ["Mn", "4i", 0.4541, 0, 0.2665], ["Fe", "2a", 0, 0, 0], ["Fe", "4i", 0.2674, 0, 0.3977], ["N", "4i", 0.0498, 0, 0.7229], ["N", "4i", 0.138, 0, 0.1993], ["N", "4i", 0.3209, 0, 0.0651], ["N", "4i", 0.4024, 0, 0.5488]], "relaxed_in": "r²SCAN", "starting_structure": "a calculated one from the Materials Project"}, "ground_state": {"method": "r²SCAN", "program": "dft", "energy_above_hull_meV_per_atom": 78}, "notes_on_the_results": {"notes": ["By their coarse meshes of k-points, the list's energies can be several meV off.", "Another structure of this formula, one from the Materials Project in space group C2/m too but with its atoms arranged differently, lies 18 meV per atom below the crystal.", "Spins are parallel out to 2.66 Å, and opposed in all of the Fe2–Mn1 pairs at 2.78 Å and in none of the Fe2–Mn3 pairs at 2.83 Å. The pairs that N bridges at over 140° are Mn–N–Mn at 4.00 to 4.24 Å (167 to 178°), 1/8 opposed; Fe–N–Fe at 4.04 Å (178°), all parallel; and Fe–N–Mn at 4.05 to 4.56 Å (176 to 179°), 1/3 opposed.", "This is the lowest state found from 77 collinear starts. The list's distances and energies, per Mn or Fe atom, are from rougher runs with fewer k-points, on the structure relaxed from parallel spins. With the two compared states relaxed and with the full k-points, this state lies 100 meV per Mn or Fe atom below parallel spins. The list leaves out further states, from −39 up."]}}